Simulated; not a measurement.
{"formula": "CdSnAs2", "space_group": "P-4m2", "property": "surface energy and work function", "of": {"face": "(1 0 1)", "terminations": ["half a plane of As, with CdSn at 2.63 Å beneath it as cut", "half a plane of As, with CdSn at 0.88 Å beneath it as cut"]}, "method": {"name": "r²SCAN+rVV10 on a slab", "program": "dft", "known_error": "In our r²SCAN tests, work functions were 0.2 eV too low on average and up to 0.7 (37 faces of 16 crystals), and five elements' mean surface energies within 21% of measurement; compounds' are untested."}, "notes": ["The surface stress is rough: in our test on one face of a metal, it went from 0.8 to 1.9 N/m with the mesh and the thickness.", "The cut leaves half of one plane on each side, and a face that ends in a whole plane can have very different values.", "The cut breaks 6.3 Cd–As (2.62 Å) and 6.3 Sn–As (2.63 Å) bonds per nm², for the two new faces together.", "The slab's two sides differ, so its energy and stress are their means, and any pair of numbers is in the order of the terminations.", "The slab is bare and stoichiometric. A learned potential (PET-OMat) chose its cut and starting positions, from which r²SCAN+rVV10 relaxed it, with its middle held. A reconstruction may have been missed, and no other thickness was tried.", "The values leave out spin–orbit coupling."], "caution": "Some of these results are doubtful; see the notes after them.", "values": {"mean_surface_energy_J_per_m2": 0.92, "work_function_eV": [5.08, 5.04], "mean_tensile_surface_stress_averaged_over_directions_N_per_m": 0.9, "outer_atoms_move_out_from_slab_middle_A": [{"As": -0.01}, {"As": 0.34}]}, "structure": {"cell": {"a": 4.254, "c": 6.175}, "sites": [["Cd", "1a", 0, 0, 0], ["Sn", "1c", 0.5, 0.5, 0.5], ["As", "2g", 0, 0.5, 0.2482]], "relaxed_in": "r²SCAN+rVV10", "starting_structure": "a calculated one from the Materials Project", "slab": {"atoms": 32, "thickness_A": 14.0, "surface_cell": {"a": 4.25, "b": 15.0, "gamma": 90.0}}}, "ground_state": {"method": "r²SCAN+rVV10", "program": "dft", "energy_above_hull_meV_per_atom": 24, "magnetic_order": "none"}, "notes_on_the_results": {"notes": ["Relaxing forms new As–As bonds of 2.62 Å.", "It moves Sn atoms by up to 1.7 Å, so the values are of a face that has rearranged, and may no longer end as it was cut.", "Another cut of this face gives 0.82 J/m², as the mean of its two sides.", "The remaining notes are on the crystal's structure and ground state.", "The crystal lies 24 meV per atom above another structure of this formula, one from the Materials Project in space group I-42d.", "The ground state's bands, in r²SCAN+rVV10, touch or overlap only slightly, and that functional can close a real gap."]}, "run_times": {"this_property": ["The learned potential PET-OMat, first guess at the structure, which DFT may not use (4 atoms): 8 s on 4 vCPUs (AMD EPYC).", "The learned potential PET-OMat, screening and relaxations of candidate slabs, 3 runs (at most 112 atoms): from 29 s (1 face) to 2.2 min (12 faces) on 16 vCPUs, summing to 3.7 min.", "r²SCAN+rVV10 relaxation in a fixed cell, 5 runs (cell with vacuum): from 32 s (24 atoms, 36 k-points, 4 steps) to 2.3 min (32 atoms, 27 k-points, 8 steps) on 16 vCPUs (Intel Xeon), summing to 6.8 min.", "r²SCAN+rVV10 single point, 8 runs: from 10 s (8 atoms, 891 k-points) to 1.9 min (32 atoms, 52 k-points, cell with vacuum) on 16 vCPUs (Intel Xeon), summing to 6.8 min.", "r²SCAN+rVV10 single point, 2 runs (4 atoms): 68 s (1,872 k-points) and 1.8 min (1,976 k-points) on 4 vCPUs (Intel Xeon).", "r²SCAN+rVV10 single point with band energies (24 atoms, 81 k-points, bands at 10 k-points, cell with vacuum): 58 s on 16 vCPUs (Intel Xeon).", "Together these used 5.1 vCPU-hours.", "These runs were for 5 cuts of its faces together."]}}